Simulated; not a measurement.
{"material": "amorphous SiO₂/largely crystalline HfO₂ with an oxide layer of 50% Ca and 50% Mg, at 10.9×10¹⁴ cations/cm²", "family": "thinner and thicker dipole layers between amorphous silica and largely crystalline hafnia", "design": {"dopant": "Ca", "codopant": "Mg", "share": 50, "cations": 12}, "added_cations_1e14_per_cm2": {"Ca": 5.44, "Mg": 5.44}, "method": "Learned potentials made this structure. NEP89 quenched the two films, and PET-MAD relaxed them, and then, with every mass set to 25 u, melted the middle of the stack at 5000 K, held it at 3200 K for 4.5 ps, cooled it to 1400 K in 9 ps and then to 100 K, and relaxed it. r²SCAN at 500 eV (PAW, Γ point, dipole correction) then relaxed it for up to 12 steps, towards 0.12 eV/Å. Atoms tagged 0 stayed where the potentials put them, and those tagged 2 moved as one body. The undoped stacks' and crystalline oxides' values were calculated beforehand in the DFT code, with the same PAW files. A threshold shift is the vacuum step of a blank, which is the same stack with a layer of HfO₂, less this stack's. The blank's layer has as many cations as this one. What HSE06 adds to the blank is taken from a blank with eight. No cell was tested for whether bonds still join the silica to the hafnia.", "check_against_measurements": "At this dose the method failed its check. With La, Al and Y, mean shifts from the blank were 0.37 V off, where predicting no shift gives 0.29, though the three came out in the measured order. From the stack with no layer, which wasn't the check's zero, they were 0.20 V off. The measured values were interpolated or scaled from other doses, and the other elements and quantities are unchecked at this one. No measured shift was compared for Ca. Measured with Mg alone, in other stacks: −0.2 V (Ritzenthaler et al., ICICDT 2015) and −0.5 V (Sato et al., VLSI Symposium 2008), both at unknown doses.", "limits": "There is no silicon channel, gate metal or fixed charge, and the layer was put at the interface by hand. The potentials have no explicit long-range electrostatics. PET-MAD's energies favour large dipoles more than r²SCAN's do, so it probably exaggerates differences between layers. The slab's free faces can set its gap. The melt's height is fixed by an assumed volume for each oxide, which the added thickness mostly repeats.", "note": "This is one small glass. Its step scatters from glass to glass by 0.6 to 1.2 V, depending on the layer, so only the mean of many is a prediction. A state's shares are as the DFT code divides it among the atoms, and another division would give other shares.", "zero_of_the_shifts": "The blank only adds HfO₂ to HfO₂, which should shift nothing, yet its vacuum step lies 0.41 ± 0.05 V from that of the stack with no layer, for an unknown cause. So the zero of these shifts is unsure by about that much, and those from the blank were mostly more negative than the measured ones.", "threshold_shift_of_all_cells_V": {"mean": -1.0, "standard_error": 0.08, "cells": 127, "mean_from_the_stack_with_no_layer": -0.579}, "r2SCAN": {"vacuum_step_hafnia_less_silica_eV": -0.302, "slab_gap_eV": 3.913, "highest_filled_state_shares": {"Si": 0.0, "O": 0.95, "Hf": 0.04, "Mg": 0.0, "Ca": 0.0}, "lowest_empty_state_shares": {"Si": 0.19, "O": 0.65, "Hf": 0.01, "Mg": 0.05, "Ca": 0.1}, "threshold_shift_V": -1.812, "largest_force_left_eV_per_angstrom": 0.07, "dopants": {"Ca": {"effective_coordination_number": 4.62, "oxygen_bond_angstrom": 2.348, "share_of_its_oxygens_on_Si": 0.59, "share_of_its_oxygens_on_Hf": 0.52}, "Mg": {"effective_coordination_number": 4.34, "oxygen_bond_angstrom": 2.013, "share_of_its_oxygens_on_Si": 0.61, "share_of_its_oxygens_on_Hf": 0.52}}, "Si_O_Si_bridges": 38, "oxygens_on_one_Si": 20, "O_O_bonds": 0}, "structure_from_the_learned_potentials": {"cell_angstrom": [10.5, 10.5, 29.0], "elements": "Si O Si O Si O Si Si O O O Si O Si O O O Si O O O O Si O Si O O O O Si O O O O O O Si Si Si Si Si O O O O O Si O O O O O O O O O Si O O O Si Si O O O Si O Si O O Si Si O O Hf Hf O O Hf O Hf O O O O Hf Hf O Hf O Hf O O Hf O O O O O Hf O Hf O O O O Hf O O O O Hf O O Hf O O Hf Hf O O Hf O Hf Hf O Hf O O O Hf O O O Hf O O O O O O Hf Hf O Mg Ca O Ca Ca O O O O Mg Mg O O O Mg Mg Ca O O O Ca Mg O Ca", "tags": "010100001111110111111101100110010010111010000111100000100001010011010010121221122121122112221112211121211111221211112211122212121221221222121222111111111111111111111111", "positions_angstrom": [[3.743, 9.258, 7.121], [4.236, 4.484, 10.023], [0.996, 9.025, 6.279], [1.04, 8.135, 13.25], [5.669, 6.847, 7.287], [3.729, 0.395, 7.334], [1.188, 6.043, 5.96], [9.689, 3.949, 5.728], [7.546, 4.17, 15.951], [6.861, 10.056, 18.023], [5.622, 2.386, 10.792], [8.602, 0.352, 8.894], [1.506, 7.097, 9.87], [1.052, 5.813, 10.749], [6.398, 7.084, 8.712], [4.584, 4.075, 12.574], [1.726, 2.485, 14.349], [5.608, 2.65, 12.389], [0.374, 4.67, 9.775], [8.372, 9.173, 8.596], [4.552, 6.638, 14.16], [0.263, 0.101, 14.919], [3.985, 4.706, 6.081], [7.4, 10.099, 12.438], [0.681, 1.245, 13.863], [5.349, 4.508, 5.155], [6.988, 3.467, 6.989], [9.07, 0.728, 10.382], [6.41, 7.733, 12.846], [10.188, 5.199, 8.394], [9.614, 4.097, 7.356], [3.992, 8.913, 12.794], [8.946, 6.193, 8.679], [3.477, 3.138, 6.32], [10.369, 6.247, 11.751], [4.702, 2.614, 8.401], [3.894, 5.114, 11.448], [7.806, 2.89, 16.913], [4.311, 2.851, 9.926], [4.295, 1.884, 7.017], [7.656, 8.55, 12.191], [2.595, 9.152, 5.972], [4.532, 5.652, 7.332], [8.241, 4.316, 5.023], [0.747, 9.041, 7.89], [2.965, 2.248, 10.603], [0.335, 6.343, 15.792], [7.931, 7.851, 10.72], [9.035, 3.121, 18.093], [8.18, 1.117, 5.985], [0.695, 7.567, 5.613], [9.844, 1.242, 7.994], [0.072, 10.287, 5.791], [0.232, 5.026, 5.142], [1.573, 9.626, 10.335], [2.716, 5.594, 5.556], [6.854, 4.629, 5.838], [5.634, 1.477, 6.204], [7.288, 1.22, 8.396], [4.444, 6.606, 11.546], [9.772, 1.103, 6.343], [4.806, 7.538, 12.83], [5.046, 8.304, 6.784], [3.22, 8.6, 8.514], [7.076, 2.902, 12.96], [7.954, 7.58, 9.123], [6.85, 6.189, 6.347], [1.724, 8.564, 9.152], [0.929, 5.877, 7.571], [10.278, 2.436, 5.544], [10.265, 7.184, 13.064], [7.044, 1.832, 6.9], [5.422, 8.408, 16.243], [3.0, 3.062, 21.964], [3.004, 2.852, 16.218], [1.751, 6.554, 23.551], [5.854, 4.809, 23.974], [6.582, 2.704, 17.96], [2.864, 9.996, 19.866], [0.604, 4.805, 23.977], [1.752, 3.057, 23.55], [2.928, 9.055, 15.602], [8.249, 3.056, 21.965], [1.651, 1.154, 20.05], [10.096, 6.115, 14.308], [9.663, 8.304, 22.446], [7.001, 3.057, 23.551], [3.832, 6.999, 17.982], [2.865, 2.897, 19.883], [0.607, 8.305, 23.971], [4.414, 8.309, 22.446], [5.528, 10.058, 22.161], [6.781, 4.664, 19.964], [3.751, 7.246, 15.954], [4.143, 10.109, 18.302], [0.606, 1.307, 23.973], [8.248, 6.56, 21.964], [1.248, 6.301, 18.727], [10.404, 7.836, 16.39], [5.575, 8.456, 18.326], [3.047, 4.81, 23.923], [7.729, 6.498, 19.82], [0.277, 6.553, 22.161], [9.473, 8.455, 20.314], [4.231, 8.295, 20.248], [1.665, 8.31, 20.132], [8.024, 10.103, 19.795], [9.21, 6.634, 18.471], [0.279, 3.057, 22.16], [2.998, 10.056, 21.963], [9.501, 10.098, 18.266], [9.664, 4.805, 22.447], [9.342, 4.732, 20.312], [1.09, 3.399, 19.066], [0.321, 1.253, 18.595], [1.453, 9.882, 18.22], [8.298, 1.31, 23.922], [1.75, 10.055, 23.548], [0.155, 8.22, 18.724], [6.857, 1.254, 20.1], [4.016, 1.278, 15.872], [9.664, 1.307, 22.447], [5.856, 1.307, 23.976], [7.0, 6.558, 23.549], [7.85, 2.976, 19.916], [3.048, 8.307, 23.921], [2.933, 6.712, 19.807], [3.048, 1.309, 23.916], [6.91, 8.398, 20.009], [8.295, 4.808, 23.919], [4.414, 4.808, 22.447], [4.14, 1.296, 20.342], [8.299, 8.308, 23.923], [8.248, 10.058, 21.965], [10.332, 4.86, 18.548], [5.528, 3.057, 22.162], [2.999, 6.557, 21.964], [5.857, 8.31, 23.973], [8.361, 1.704, 15.993], [0.275, 10.056, 22.161], [9.424, 1.387, 20.229], [4.416, 1.307, 22.445], [7.002, 10.057, 23.552], [5.527, 6.559, 22.159], [2.908, 2.142, 12.661], [9.351, 3.663, 14.611], [4.148, 4.555, 16.029], [8.532, 10.028, 16.271], [5.811, 4.748, 14.619], [1.597, 0.653, 12.604], [8.943, 8.092, 13.085], [9.877, 1.955, 13.174], [10.454, 4.93, 16.479], [1.095, 8.865, 15.096], [2.791, 0.037, 16.879], [6.445, 6.635, 18.265], [4.699, 1.587, 13.164], [1.902, 6.511, 15.55], [8.29, 1.29, 12.174], [2.179, 9.319, 12.174], [5.256, 4.707, 18.175], [3.74, 4.823, 20.153], [1.497, 1.738, 17.031], [2.262, 5.149, 11.616], [0.855, 1.234, 10.318], [5.41, 1.19, 18.643], [3.816, 2.819, 18.144], [4.872, 10.202, 14.544]]}, "structure_after_r2SCAN": {"cell_angstrom": [10.5, 10.5, 29.0], "elements": "Si O Si O Si O Si Si O O O Si O Si O O O Si O O O O Si O Si O O O O Si O O O O O O Si Si Si Si Si O O O O O Si O O O O O O O O O Si O O O Si Si O O O Si O Si O O Si Si O O Hf Hf O O Hf O Hf O O O O Hf Hf O Hf O Hf O O Hf O O O O O Hf O Hf O O O O Hf O O O O Hf O O Hf O O Hf Hf O O Hf O Hf Hf O Hf O O O Hf O O O Hf O O O O O O Hf Hf O Mg Ca O Ca Ca O O O O Mg Mg O O O Mg Mg Ca O O O Ca Mg O Ca", "tags": "010100001111110111111101100110010010111010000111100000100001010011010010121221122121122112221112211121211111221211112211122212121221221222121222111111111111111111111111", "positions_angstrom": [[3.743, 9.258, 7.121], [4.196, 4.492, 10.005], [0.996, 9.025, 6.279], [0.983, 8.143, 13.21], [5.669, 6.847, 7.287], [3.729, 0.395, 7.334], [1.188, 6.043, 5.96], [9.689, 3.949, 5.728], [7.473, 4.209, 15.894], [6.753, 10.094, 17.974], [5.607, 2.407, 10.787], [8.602, 0.345, 8.887], [1.495, 7.111, 9.864], [1.034, 5.83, 10.745], [6.398, 7.084, 8.712], [4.575, 4.097, 12.552], [1.663, 2.527, 14.318], [5.605, 2.668, 12.386], [0.379, 4.674, 9.767], [8.37, 9.171, 8.573], [4.471, 6.666, 14.115], [0.207, 0.138, 14.889], [3.985, 4.706, 6.081], [7.35, 10.105, 12.382], [0.642, 1.273, 13.836], [5.349, 4.508, 5.155], [6.988, 3.467, 6.989], [9.063, 0.72, 10.372], [6.376, 7.717, 12.804], [10.188, 5.199, 8.394], [9.614, 4.097, 7.356], [3.976, 8.943, 12.758], [8.946, 6.193, 8.679], [3.477, 3.138, 6.32], [10.321, 6.258, 11.71], [4.702, 2.614, 8.401], [3.868, 5.131, 11.433], [7.709, 2.935, 16.871], [4.293, 2.859, 9.927], [4.295, 1.884, 7.017], [7.612, 8.557, 12.165], [2.595, 9.152, 5.972], [4.532, 5.652, 7.332], [8.241, 4.316, 5.023], [0.747, 9.041, 7.89], [2.951, 2.254, 10.608], [0.236, 6.37, 15.755], [7.919, 7.854, 10.703], [8.92, 3.178, 18.05], [8.18, 1.117, 5.985], [0.695, 7.567, 5.613], [9.844, 1.242, 7.994], [0.072, 10.287, 5.791], [0.232, 5.026, 5.142], [1.571, 9.648, 10.327], [2.716, 5.594, 5.556], [6.854, 4.629, 5.838], [5.634, 1.477, 6.204], [7.288, 1.22, 8.396], [4.408, 6.628, 11.503], [9.772, 1.103, 6.343], [4.769, 7.557, 12.795], [5.046, 8.304, 6.784], [3.22, 8.6, 8.514], [7.085, 2.91, 12.925], [7.955, 7.582, 9.116], [6.85, 6.189, 6.347], [1.723, 8.579, 9.158], [0.929, 5.877, 7.571], [10.278, 2.436, 5.544], [10.209, 7.193, 13.026], [7.044, 1.832, 6.9], [5.322, 8.43, 16.198], [2.868, 3.112, 21.927], [2.905, 2.907, 16.213], [1.619, 6.604, 23.513], [5.722, 4.859, 23.937], [6.471, 2.753, 17.897], [2.752, 10.045, 19.824], [0.472, 4.855, 23.94], [1.62, 3.106, 23.513], [2.839, 9.086, 15.557], [8.117, 3.106, 21.928], [1.539, 1.198, 20.011], [10.015, 6.126, 14.262], [9.531, 8.354, 22.409], [6.869, 3.107, 23.514], [3.716, 7.042, 17.944], [2.747, 2.945, 19.855], [0.475, 8.355, 23.934], [4.282, 8.358, 22.409], [5.396, 10.108, 22.124], [6.67, 4.712, 19.93], [3.659, 7.264, 15.921], [4.029, 10.156, 18.251], [0.474, 1.357, 23.936], [8.116, 6.61, 21.927], [1.137, 6.336, 18.695], [10.294, 7.86, 16.34], [5.463, 8.498, 18.301], [2.915, 4.86, 23.886], [7.626, 6.55, 19.787], [0.145, 6.603, 22.124], [9.342, 8.493, 20.273], [4.11, 8.341, 20.202], [1.545, 8.357, 20.095], [7.905, 10.154, 19.755], [9.101, 6.676, 18.432], [0.147, 3.107, 22.123], [2.866, 10.106, 21.926], [9.391, 10.139, 18.233], [9.532, 4.855, 22.41], [9.222, 4.782, 20.272], [0.972, 3.449, 19.052], [0.209, 1.3, 18.57], [1.34, 9.929, 18.182], [8.166, 1.36, 23.885], [1.618, 10.105, 23.511], [0.044, 8.262, 18.701], [6.737, 1.305, 20.054], [3.893, 1.33, 15.836], [9.532, 1.357, 22.41], [5.724, 1.357, 23.939], [6.868, 6.608, 23.512], [7.735, 3.025, 19.884], [2.916, 8.357, 23.884], [2.813, 6.758, 19.774], [2.916, 1.358, 23.879], [6.783, 8.453, 19.973], [8.163, 4.858, 23.882], [4.282, 4.858, 22.41], [4.02, 1.34, 20.299], [8.167, 8.357, 23.886], [8.116, 10.108, 21.928], [10.22, 4.9, 18.515], [5.396, 3.107, 22.125], [2.867, 6.607, 21.927], [5.725, 8.36, 23.936], [8.276, 1.748, 15.95], [0.143, 10.106, 22.124], [9.304, 1.44, 20.186], [4.284, 1.357, 22.408], [6.87, 10.107, 23.514], [5.395, 6.609, 22.122], [2.906, 2.152, 12.687], [9.26, 3.674, 14.562], [4.043, 4.627, 16.003], [8.44, 10.068, 16.239], [5.728, 4.798, 14.618], [1.591, 0.662, 12.61], [8.896, 8.113, 13.06], [9.862, 1.972, 13.099], [10.361, 4.959, 16.442], [1.006, 8.885, 15.064], [2.661, 0.077, 16.837], [6.34, 6.68, 18.234], [4.702, 1.612, 13.169], [1.801, 6.55, 15.502], [8.258, 1.289, 12.155], [2.157, 9.321, 12.176], [5.144, 4.759, 18.173], [3.623, 4.872, 20.12], [1.384, 1.812, 17.007], [2.237, 5.17, 11.62], [0.829, 1.245, 10.392], [5.294, 1.242, 18.602], [3.708, 2.873, 18.114], [4.769, 10.213, 14.583]]}, "run_times": ["melt and quench of 2 cells with the learned potential PET-MAD, 64 runs (168 atoms): 3,122 to 6,261 s each on 4 vCPUs (AMD EPYC, Intel Xeon).", "r²SCAN relaxation, 127 runs (168 atoms): 114 to 1,164 s each on 16 vCPUs (AMD EPYC, Intel Xeon).", "HSE06 single point, 4 runs (168 atoms): 612 to 856 s each on 16 vCPUs (AMD EPYC, Intel Xeon)."]}